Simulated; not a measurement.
{"formula": "Au5Bi2Sb2", "space_group": "C2/m", "property": "relaxed structure and formation energy", "method": {"name": "r²SCAN+rVV10", "program": "dft"}, "notes": ["The values with spin–orbit coupling rest on a further run, with no atom moved. All the others leave it out. In our tests on four compounds of Pb, formation energies lay 0.12 eV per atom below measured enthalpies on average without the coupling, and 0.03 below with it.", "The hull is built from a list of measured and predicted phases of these elements, in the same method. Most of those were relaxed by a learned potential and then loosely by DFT, which in a few left the potential's cell as it was.", "In our tests the cohesive energies of 22 transition metals missed by 0.4 eV per atom on average, and a compound carries its elements' errors in proportion.", "Without spin–orbit coupling, which lowers free atoms of Tl, Pb, Bi and Po, the cohesive energy is too high.", "The states at the Fermi level are averaged over about 0.1 eV.", "A label such as Au1 counts that element's sites, in the structure's order.", "The formation energy is relative to fcc Au, rhombohedral Bi and rhombohedral Sb.", "Our list of phases has no other structure of this formula, so none was compared."], "caution": "Some of these results are doubtful; see the notes after them.", "structure": {"cell": {"a": 13.434, "b": 4.267, "c": 8.025, "beta": 108.07}, "sites": [["Au", "2a", 0, 0, 0], ["Au", "4i", 0.1725, 0, 0.7303], ["Au", "4i", 0.3215, 0, 0.5287], ["Bi", "4i", 0.3549, 0, 1.0251], ["Sb", "4i", 0.0556, 0, 0.3571]], "relaxed_in": "r²SCAN+rVV10", "before_relaxation": {"source": "a calculated one from the Alexandria database", "space_group": "C2/m", "cell": {"a": 13.305, "b": 4.679, "c": 8.002, "beta": 107.21}, "sites": [["Au", "2a", 0, 0, 0], ["Au", "4i", 0.1374, 0, 0.7652], ["Au", "4i", 0.3079, 0, 0.6044], ["Bi", "4i", 0.3554, 0, 0.9924], ["Sb", "4i", 0.084, 0, 0.3848]]}}, "values": {"formation_energy_eV_per_atom": 0.066, "energy_above_hull_meV_per_atom": 89, "cohesive_energy_eV_per_atom": 3.24, "band_gap_eV": 0.0, "states_at_fermi_level_per_eV_per_atom": 0.36, "unenhanced_sommerfeld_coefficient_mJ_per_K2_per_mol_of_atoms": 0.84, "density_g_per_cm3": 12.5, "volume_Å3_per_atom": 24.3, "magnetic_order": "none", "formation_energy_with_spin_orbit_eV_per_atom": 0.089, "band_gap_with_spin_orbit_eV": 0.0, "states_at_fermi_level_with_spin_orbit_per_eV_per_atom": 0.39, "dimensions_of_bonding": 3, "is_polar": false, "nearest_neighbours_Å": {"Au–Sb": 2.68, "Au–Bi": 2.83}, "neighbours": {"Au1": "2 Sb at 2.73 Å and 4 Bi at 2.94 Å", "Au2": "3 Bi (1 at 2.83 and 2 at 3.00 Å), 2 Sb at 2.92 Å and 3 Au (1 at 2.94 and 2 at 3.00 Å)", "Au3": "2 Sb at 2.68 Å and 5 Au (2 at 2.81, 1 at 2.94 and 2 at 3.00 Å)", "Bi": "5 Au (1 at 2.83, 2 at 2.94 and 2 at 3.00 Å) [square pyramid]", "Sb": "5 Au (2 at 2.68, 1 at 2.73 and 2 at 2.92 Å) and 1 Sb at 3.10 Å"}, "shortest_distances_of_other_pairs_Å": {"Bi–Bi": 3.46, "Bi–Sb": 3.8}, "lowest_mixture_of_other_formulas": [{"formula": "AuBiSb", "space_group": "P2_13", "share_of_atoms": 0.667, "formation_energy_eV_per_atom": -0.033, "structure_is_from": "Alexandria"}, {"formula": "Au", "share_of_atoms": 0.333}], "energy_above_that_mixture_meV_per_atom": 89}, "notes_on_the_results": {"notes": ["DFT reaches this structure both by itself and after a learned potential has taken the relaxation's first steps. No distortion of lower symmetry was looked for, except any that an order of spins or orbitals brings, so the crystal may be unstable against one.", "The crystal's relaxation moved far from the starting structure.", "No lower state came from starting with parallel or opposed spins."], "on_the_method": {"known_error": "On compounds with a large volume per atom in our tests, it missed measured formation enthalpies by 0.06 eV per atom and volumes by 1.7% on average. Its competing phases and elements may have used any of our builds. Put on one zero, their energies agreed within 0.13 meV per atom in nine of ten, but about one magnetic run in fifty ended in another state."}}, "run_times": {"relaxation_and_ground_state": ["The learned potential PET-MAD, first guess at the structure, which DFT may not use (9 atoms): 16 s on 4 vCPUs (Intel Xeon).", "r²SCAN+rVV10 single point, 4 runs (9 atoms): from 7 s (36 k-points, spin-polarised) to 12 s (48 k-points, spin-polarised) on 4 vCPUs (AMD EPYC), summing to 34 s.", "r²SCAN+rVV10 single point, 9 runs: from 7 s (9 atoms, 144 k-points, spin-polarised, light settings) to 21 s (18 atoms, 80 k-points, spin-polarised, light settings) on 16 vCPUs (AMD EPYC), summing to 1.9 min.", "r²SCAN+rVV10 relaxation, 3 runs (9 atoms): from 11 s (80 k-points, 6 steps) to 18 s (72 k-points, 12 steps) on 16 vCPUs, summing to 46 s.", "r²SCAN+rVV10 single point with band energies (9 atoms, 225 k-points, bands at 282 k-points): 13 s on 16 vCPUs (AMD EPYC).", "r²SCAN+rVV10 single point with density of states (9 atoms, 108 k-points, 864-point k-mesh for the density of states): 13 s on 16 vCPUs (AMD EPYC).", "r²SCAN+rVV10+SOC single point with density of states (9 atoms, 108 k-points, 864-point k-mesh for the density of states): 79 s on 16 vCPUs (AMD EPYC).", "Together these used 75 vCPU-minutes."]}}